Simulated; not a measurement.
{"formula": "Y3CuGe3", "space_group": "C2/m", "property": "plasma frequency and Fermi velocity", "method": {"name": "r²SCAN", "program": "The DFT code and BoltzTraP2 26.3.1", "known_error": "In our tests on 28 metals, its plasma frequencies missed the measured ones by 13% in the median and were mostly too high, most of all in the magnets Fe and FeSn, at 1.7 and 2.6 times the measured."}, "notes": ["BoltzTraP2 interpolated the bands from 1710 irreducible k-points. The sums over the Fermi surface are at 300 K, without spin–orbit coupling. The plasma frequency is Drude's, unscreened. All electrons are taken to have one mean free path λ, which isn't calculated. Correlations that make electrons heavier are left out."], "values": {"plasma_frequency_eV": 1.9, "rms_fermi_velocity_1e5_m_per_s": 3.07, "resistivity_times_mean_free_path_1e-16_ohm_m2": 46.2, "lowest_plasma_frequency_eV": 1.61, "highest_plasma_frequency_eV": 2.33, "resistivity_times_mean_free_path_along_best_axis_1e-16_ohm_m2": 31.0, "resistivity_times_mean_free_path_along_worst_axis_1e-16_ohm_m2": 64.8}, "structure": {"cell": {"a": 10.613, "b": 4.249, "c": 13.874, "beta": 110.41}, "sites": [["Y", "4i", 0.0334, 0, 0.3821], ["Y", "4i", 0.1, 0, 0.9227], ["Y", "4i", 0.2444, 0, 0.226], ["Cu", "4i", 0.2582, 0, 0.6031], ["Ge", "4i", 0.3626, 0, 0.4542], ["Ge", "4i", 0.3759, 0, 0.9233], ["Ge", "4i", 0.4642, 0, 0.7655]], "relaxed_in": "r²SCAN", "starting_structure": "a calculated one from the Alexandria database"}, "ground_state": {"method": "r²SCAN", "program": "dft", "energy_above_hull_meV_per_atom": 32, "magnetic_order": "none"}, "notes_on_the_results": {"notes": ["The plasma frequency is 2.33 eV at 12° from c, 1.68 at 12° from the normal to the bc plane and 1.61 along b, with a root mean square of 1.90. On their own k-mesh, these sums have 0.31 states per eV and atom at the Fermi level.", "The resistivity times λ is 31.0 × 10⁻¹⁶ Ω m² at 10° from c, 57.8 along b and 64.8 at 10° from the normal to the bc plane, with a harmonic mean of 46.2."]}, "run_times": {"this_property": ["r²SCAN single point with band energies, 8 runs (14 atoms, 144 k-points): from 15 s (bands at 82 k-points) to 56 s (bands at 614 k-points) on 16 vCPUs (AMD EPYC), summing to 5.3 min.", "BoltzTraP2, band interpolation and Boltzmann transport, 4 runs (14 atoms, 8 bands): from 5 s (82 irreducible k-points) to 24 s (1,710 irreducible k-points) on 4 vCPUs (AMD EPYC), summing to 39 s.", "Together these used 87 vCPU-minutes."]}}